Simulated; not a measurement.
{"formula": "Ru3Al2Si3", "space_group": "P-1", "property": "point defect", "of": {"defect": "Si on Al's site", "site": ["Al", "2i", 0.4219, 0.6749, 0.0592]}, "method": {"name": "DD-RSH-CAM supercell at one k-point, with the atoms held where r²SCAN left them after a search in PBEsol, and corrected for its size", "program": "VASP 6.6.1, with our DFT code for the band gap and the permittivities, and pydefect 0.10.1 for the correction"}, "notes": ["Only the nearest neighbours are listed, so longer bonds may be left out.", "A shallow level's depth isn't the hybrid's own, since the model takes its mass and permittivity from the study in r²SCAN.", "The remaining notes are on the crystal's structure and ground state.", "In an intermetallic compound, boride, carbide or silicide of a transition metal, the gap in r²SCAN can be too wide as well as too narrow."], "caution": "Some of these results are doubtful; see the notes after them.", "values": {"host_band_gap_eV": 0.42, "stable_charges": [1, 0], "further_charges_may_be_stable": true, "transition_levels": [{"charges": "+1/0", "above_valence_band_eV": 0.42, "below_conduction_band_eV": 0.0, "kind": "shallow donor"}]}, "structure": {"cell": {"a": 4.756, "b": 6.635, "c": 7.817, "alpha": 102.7, "beta": 106.35, "gamma": 100.59}, "sites": [["Ru", "2i", 0.0399, 0.2886, 0.4217], ["Ru", "2i", 0.1372, 0.32, 0.0571], ["Ru", "2i", 0.3683, 0.0269, 0.2343], ["Al", "2i", 0.048, 0.643, 0.2681], ["Al", "2i", 0.4219, 0.6749, 0.0592], ["Si", "2i", 0.1891, 0.9771, 0.8884], ["Si", "2i", 0.2657, 0.0253, 0.5227], ["Si", "2i", 0.4589, 0.5848, 0.6484]], "relaxed_in": "r²SCAN", "starting_structure": "a guess, made by putting other elements into another crystal's structure, and relaxing or resizing it with learned potentials"}, "ground_state": {"method": "r²SCAN", "program": "our DFT code", "energy_above_hull_meV_per_atom": 0, "magnetic_order": "none"}, "notes_on_the_results": {"notes": ["Those differ slightly, which adds to the error of any difference between the runs, and can by itself fail a check.", "Charges from +1 to −1 were calculated, in a supercell of 80 atoms whose images lie 10.5 Å apart. There, at one mean-value k-point, away from Γ, VASP relaxed eleven defect structures with PBEsol, and then, with r²SCAN, the best at each charge that the defect held. A relaxation stops, often at its first step in the second functional, once it is predicted to gain under 4 meV more in the first or 8 meV in the second, and that gain is counted. One that runs out of steps may have up to 50 meV left. The size correction (after Kumagai and Oba) uses a static permittivity of 35 to 43 by axis, from our DFT code's perturbation theory with r²SCAN. That functional gives this crystal a direct gap of only 0.19 eV, so the permittivity is a rough one, from a coarse k-mesh that avoids the points of high symmetry. Of two sites it is on the one that is lowest at a charge of +1, by 0.29 eV in PBEsol. Its other charges were started only there, and on another site its levels may differ.", "VASP then ran DD-RSH-CAM on two of the defect's structures and on the perfect cell, with the atoms held. Those are the states that were stable in r²SCAN or might become so, and the hybrid hasn't tested any other charge. The valence-band top is the perfect cell's highest level, moved by r²SCAN's step from its k-point to the true top, and the gap of 0.4 eV is DD-RSH-CAM's by our DFT code. DD-RSH-CAM's share of exact exchange falls from 100% at short range to 4% at long range, which is the inverse of the crystal's electronic permittivity, and is half way between at 0.3 Å. Where a band edge is made of d levels whose shell isn't full, DD-RSH-CAM's gap can be far too wide: by 1 to 3 eV in the monoxides from MnO to NiO (Liu et al., 2020, J. Phys.: Condens. Matter 32, 015502). In our tests it is 0.7 eV too wide in TiO₂, whose shell is empty, and in LiCoO₂, whose cobalt has no moment, it is 6.5 eV where HSE06 gives 4.2.", "As the Fermi level rises through the gap, the defect's charge goes from +1 to 0. (+1/0) is shallow: no deeper state of its electron was found, and a hydrogen-like model with a calculated band mass of 0.42 free-electron masses binds it by under 0.01 eV. No negative state was found to be stable in the gap.", "Counting from the valence-band top, the study from r²SCAN's energies, in HSE06's gap of 0.6 eV, has (+1/0) shallow, under 0.01 eV from the conduction-band bottom by a hydrogen-like model.", "At a charge of +1, it has 4 Ru at 2.41 to 2.48 Å, 2 Si at 2.57 to 2.88 Å and 3 Al at 2.62 to 2.93 Å, where Al had 4 Ru at 2.49 to 2.57 Å, 2 Si at 2.55 to 2.86 Å and 3 Al at 2.62 to 2.94 Å.", "In DD-RSH-CAM some of the charge is in a band at a charge of 0, so that state is left out.", "This method can miss carriers that trap themselves on low-spin Co in its oxides, so it may miss one on Ru here, and a shallow level may in truth be deep. At a charge of −1 the extra electrons spread widely from each of the search's usual starting structures that settled in PBEsol, whose conduction band lies too low. A DX centre isn't ruled out.", "These further numbers aren't settled. A state at a charge of 0 isn't counted, since some of the charge is in a band. If it is counted, then by DD-RSH-CAM's own states, at +1 and 0, (+1/0) lies 0.10 eV below the conduction-band bottom. The energy of so spread an electron depends on the cell. At its one k-point, the perfect crystal's lowest empty level lies 0.16 eV above the conduction-band bottom, and the electron gains up to 0.08 eV by exchange with itself."], "on_the_method": {"known_error": "This sort of defect wasn't checked systematically, but donors' levels deeper than 0.1 eV were 0.4 eV from measured ones on average, and anion vacancies' 0.2 eV."}}, "run_times": {"this_property": ["Our DFT code, r²SCAN DFPT permittivity and Born charges with their ground state (16 atoms, 192 k-points, further k-points of its own for the field's response): 2.6 min on 16 vCPUs (AMD EPYC).", "Our DFT code, RPA@r²SCAN dielectric matrix at one q-point with its ground state (16 atoms, 4 k-points, 929 empty bands, 150 eV screening cutoff): 27 s on 16 vCPUs (AMD EPYC).", "Our DFT code, DD-RSH-CAM single point (16 atoms, 72 k-points): 3.0 min on 16 vCPUs (AMD EPYC).", "Our DFT code, DD-RSH-CAM's screened stand-in single point with band energies, 2 runs (16 atoms, 72 k-points): 5.3 min (bands at 5 k-points) and 7.2 min (bands at 7 k-points) on 16 vCPUs (Intel Xeon).", "Our DFT code, r²SCAN single point (16 atoms, 45 k-points): 10 s on 4 vCPUs (AMD EPYC).", "Our DFT code, HSE06 single point with band energies, 2 runs (16 atoms, 72 k-points): 4.1 min (bands at 5 k-points) and 4.9 min (bands at 7 k-points) on 16 vCPUs (AMD EPYC).", "Our DFT code, r²SCAN single point with band energies (16 atoms, 96 k-points, bands at 4 k-points): 7 s on 16 vCPUs (AMD EPYC).", "Our DFT code, r²SCAN DFPT permittivity and Born charges with their ground state (16 atoms, 45 k-points): 2.4 min on 16 vCPUs (AMD EPYC).", "Our DFT code, r²SCAN DFPT Γ-point phonons with their ground state (16 atoms, 45 k-points): 44 s on 16 vCPUs (AMD EPYC).", "pydefect, finite-size charge corrections, 11 runs: 2 to 3 s each on 4 vCPUs (AMD EPYC), summing to 32 s.", "Its runs, timed or not, include those on the perfect crystal, and the semilocal search for the defect's structures."]}}